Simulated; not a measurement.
{"formula": "RuAs2", "space_group": "Pnnm", "property": "the gap and the moments in a hybrid functional", "method": {"name": "a hybrid functional, starting from the crystal as relaxed in r²SCAN", "program": "dft", "settings": {"hybrid": "B3LYP"}, "run_in": "B3LYP", "as_run": ["The DFT code calculated the crystal as relaxed in r²SCAN, with no atom moved, in B3LYP, which has 20% exact exchange at every range, with parameters fitted to molecules."], "in_general": "Bands and any moments are made self-consistent in the hybrid from the ground state's magnetic order, with atoms held and without spin–orbit coupling. The less a crystal screens, the more exact exchange it needs. In our tests against 125 nonmagnetic solids' measured gaps, HSE06 was mostly nearer where PBE0 gave under 5 eV, which averaged 0.5 too wide. PBE0 was nearer above. Beyond 6.5 eV both fell short. The DFT code gives the levels and the moments, and our own scripts find the band edges among them."}, "notes": ["The DFT code calculated the crystal as relaxed in r²SCAN, with no atom moved, in B3LYP, which has 20% exact exchange at every range, with parameters fitted to molecules."], "values": {"band_gap_by_B3LYP_in_eV": 1.32}, "structure": {"cell": {"a": 5.435, "b": 6.202, "c": 3.001}, "sites": [["Ru", "2a", 0, 0, 0], ["As", "4g", 0.1708, 0.3668, 0]], "relaxed_in": "r²SCAN", "starting_structure": "a measured one from the Crystallography Open Database"}, "notes_on_the_results": {"notes": ["Band gap (B3LYP): 1.32 eV, indirect, from a point near k = (0.5, 0.5, 0.16) to a point near k = (0, 0, 0.22). The least direct gap is 1.94 eV, at a point near k = (0, 0.24, 0.25). r²SCAN's own gap is 0.57 eV, and its least direct gap is 0.95 eV. Here k is in the reciprocal axes of the conventional cell."]}, "run_times": {"this_calculation": ["B3LYP single point (6 atoms, 225 k-points): 12 s on 16 vCPUs (AMD EPYC).", "B3LYP single point with band energies (6 atoms, 225 k-points, bands at 10 k-points): 21 s on 16 vCPUs (AMD EPYC).", "Together these used 8.8 vCPU-minutes."]}}